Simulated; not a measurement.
{"formula": "Ba4La3F17", "space_group": "P1", "property": "spin–orbit splittings at the band edges", "method": {"name": "r²SCAN with spin–orbit coupling", "program": "dft", "known_error": "In our tests on 11 semiconductors with no atom heavier than tellurium, r²SCAN's split-off energies were typically 5% under the measured ones (in Carrier and Wei, arXiv:cond-mat/0403409), while its gaps are usually too narrow, and its spin splittings have had only one test against measurement (Sakano et al., arXiv:1205.3005)."}, "notes": ["The bands, and so the gap, were made self-consistent with spin–orbit coupling, with no atom moved.", "Coordinates of k are in the reciprocal axes of the conventional cell.", "The remaining notes are on the crystal's structure and ground state.", "The gap of a halide in r²SCAN is typically 25 to 35% too narrow, by our tests."], "values": {"r²SCAN_gap_without_the_coupling_eV": 6.6, "r²SCAN_gap_with_the_coupling_eV": 6.54, "valence_top_at": "zone-boundary point k = (0.5, 0, 0)", "conduction_bottom_at": "near k = (0.08, 0, 0.08)", "valence_split_off_energy_eV": 0.051, "valence_spin_splitting_meV": 0, "valence_spin_splitting_coefficient_α_eV_Å": "under 0.05", "conduction_spin_splitting_meV": 3, "conduction_spin_splitting_coefficient_α_eV_Å": "under 0.05"}, "structure": {"cell": {"a": 9.575, "b": 9.58, "c": 9.618, "alpha": 73.19, "beta": 72.69, "gamma": 72.92}, "sites": [["Ba", "1a", 0, 0, 0], ["Ba", "1a", 0.0385, 0.6337, 0.7905], ["Ba", "1a", 0.4296, 0.8388, 0.6953], ["Ba", "1a", 0.4717, 0.473, 0.4725], ["Ba", "1a", 0.6248, 0.7884, 0.0478], ["Ba", "1a", 0.6755, 0.4254, 0.8497], ["Ba", "1a", 0.7802, 0.0441, 0.6344], ["Ba", "1a", 0.8422, 0.6804, 0.425], ["La", "1a", 0.1157, 0.2763, 0.5822], ["La", "1a", 0.1969, 0.8938, 0.3498], ["La", "1a", 0.2624, 0.5638, 0.1227], ["La", "1a", 0.3387, 0.2129, 0.9074], ["La", "1a", 0.5791, 0.1249, 0.2713], ["La", "1a", 0.9097, 0.3534, 0.1942], ["F", "1a", 0.0092, 0.5758, 0.116], ["F", "1a", 0.0648, 0.2899, 0.9604], ["F", "1a", 0.0849, 0.7787, 0.2252], ["F", "1a", 0.1178, 0.0472, 0.5296], ["F", "1a", 0.1815, 0.4914, 0.3946], ["F", "1a", 0.1888, 0.762, 0.9057], ["F", "1a", 0.2053, 0.3045, 0.1642], ["F", "1a", 0.2261, 0.0891, 0.7778], ["F", "1a", 0.2441, 0.3903, 0.6911], ["F", "1a", 0.2735, 0.992, 0.0828], ["F", "1a", 0.2805, 0.7198, 0.5664], ["F", "1a", 0.3502, 0.4618, 0.9009], ["F", "1a", 0.3792, 0.6889, 0.2481], ["F", "1a", 0.3842, 0.199, 0.4781], ["F", "1a", 0.4348, 0.9413, 0.3254], ["F", "1a", 0.4749, 0.6575, 0.9536], ["F", "1a", 0.4844, 0.3915, 0.19], ["F", "1a", 0.518, -0.0018, 0.8255], ["F", "1a", 0.541, 0.149, 0.03], ["F", "1a", 0.5613, 0.2816, 0.7122], ["F", "1a", 0.5984, 0.5975, 0.5995], ["F", "1a", 0.6526, 0.9442, 0.4826], ["F", "1a", 0.6977, 0.2483, 0.3842], ["F", "1a", 0.7101, 0.566, 0.2821], ["F", "1a", 0.7242, 0.748, 0.7438], ["F", "1a", 0.7579, 0.9072, 0.1907], ["F", "1a", 0.7814, 0.2275, 0.0888], ["F", "1a", 0.8076, 0.5287, 0.9924], ["F", "1a", 0.8703, 0.8792, 0.8751], ["F", "1a", 0.8996, 0.1917, 0.7596], ["F", "1a", 0.9351, 0.4864, 0.6631], ["F", "1a", 0.9318, 0.3595, 0.4335], ["F", "1a", 0.9867, 0.0822, 0.2741], ["F", "1a", 0.9857, 0.8138, 0.5294]], "relaxed_in": "r²SCAN", "starting_structure": "a guess, made by putting other elements into another crystal's structure, and relaxing or resizing it with learned potentials"}, "ground_state": {"method": "r²SCAN", "program": "dft", "energy_above_hull_meV_per_atom": 0, "magnetic_order": "none"}, "notes_on_the_results": {"notes": ["Without the coupling, the valence edge at the zone-boundary point k = (0.5, 0, 0) has three levels within 78 meV. With it, the second pair of levels there lies 27 meV lower than the first, and the third 101 meV lower. That fits one threefold level which the crystal field has split, with a split-off energy of 51 meV, though the levels' orbitals weren't examined.", "Without the coupling, the conduction edge isn't a threefold level that lies clear of the other bands, so it gets no split-off energy.", "Spins at the valence edge: the band's two branches lie within 1 meV of each other. Near the zone-boundary point k = (0.5, 0, 0) they have no splitting that is linear in k, or one with a coefficient under 0.05 eV Å. The fit gives about 0.009, which is too small to be resolved here.", "Spins at the conduction edge: the band's two branches lie 3.2 meV apart. The edge lies 0.073 Å⁻¹ from Γ, where time reversal makes them meet, and under 1 meV lower than the band there. Near Γ they have no splitting that is linear in k, or one with a coefficient under 0.05 eV Å. The fit gives about 0.024, which is too small to be resolved here."]}, "run_times": {"this_property": ["r²SCAN+SOC single point with band energies (48 atoms, 12 k-points, with a search for the band edges over many further k-points): 9.1 min on 16 vCPUs (Intel Xeon)."]}}